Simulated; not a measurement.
{"formula": "Bi2Se3", "space_group": "C2/m", "property": "point defect", "of": {"defect": "F on Se's site", "site": ["Se", "4i", 0.4323, 0, 0.1439]}, "method": {"name": "DD-RSH-CAM supercell at one k-point, with the atoms held where r²SCAN+rVV10 left them after a search in PBEsol, and corrected for its size", "program": "VASP 6.6.1, with our DFT code for the band gap and the permittivities, and pydefect 0.10.1 for the correction", "known_error": "Seventeen donors' levels were 0.19 eV from measured ones on average, but the six deeper than 0.1 eV were 0.4 off and the worst 1.7."}, "notes": ["Only the nearest neighbours are listed, so longer bonds may be left out.", "A shallow level's depth isn't the hybrid's own, since the model takes its mass and permittivity from the study in r²SCAN.", "The remaining notes are on the crystal's structure and ground state.", "The ground state's two gaps alone don't show whether spin–orbit coupling has inverted the bands.", "Without spin–orbit coupling, the gap in r²SCAN+rVV10 of a compound of Pb, Bi or Po can be far wider than the real one, as it is in PbTe and Bi₂Te₃.", "With spin–orbit coupling a gap in r²SCAN+rVV10 is usually too narrow, unless the bands are inverted, so it needn't be nearer the real one than the gap without."], "caution": "Some of these results are doubtful; see the notes after them.", "structure": {"cell": {"a": 14.923, "b": 4.044, "c": 9.557, "beta": 93.8}, "sites": [["Bi", "4i", 0.0217, 0, 0.2916], ["Bi", "4i", 0.2331, 0, 0.6989], ["Se", "4i", 0.1705, 0, 0.1391], ["Se", "4i", 0.3597, 0, 0.5049], ["Se", "4i", 0.4323, 0, 0.1439]], "relaxed_in": "r²SCAN+rVV10", "starting_structure": "a calculated one from the Materials Cloud three-dimensional crystals database, as copied in the data set Massive Atomic Diversity"}, "values": {"host_band_gap_eV": 0.8, "stable_charges": [1, 0], "transition_levels": [{"charges": "+1/0", "above_valence_band_eV": 0.8, "below_conduction_band_eV": 0.0, "kind": "shallow donor"}]}, "ground_state": {"method": "r²SCAN+rVV10", "program": "our DFT code", "energy_above_hull_meV_per_atom": 62, "magnetic_order": "none"}, "notes_on_the_results": {"notes": ["Charges from +1 to −1 were calculated, in a supercell of 50 atoms whose images lie 9.6 Å apart. There, at one mean-value k-point, away from Γ, VASP relaxed ten defect structures with PBEsol, and then, with r²SCAN+rVV10, the best at each charge that the defect held. A relaxation stops, often at its first step in the second functional, once it is predicted to gain under 4 meV more in the first or 8 meV in the second, and that gain is counted. One that runs out of steps may have up to 50 meV left. The size correction (after Kumagai and Oba) uses a static permittivity of 14 to 81 by axis. Of three sites it is on the one that is lowest at a charge of +1, by 0.19 and 0.36 eV in PBEsol. Its other charges were started only there, and on another site its levels may differ.", "VASP then ran DD-RSH-CAM on two of the defect's structures and on the perfect cell, with the atoms held. Those are the states that were stable in r²SCAN or might become so, and the hybrid hasn't tested any other charge. The valence-band top is the perfect cell's highest level, moved by r²SCAN's step from its k-point to the true top, and the gap of 0.8 eV is DD-RSH-CAM's by our DFT code. These values leave out spin–orbit coupling, which narrows the ground state's gap by 0.23 eV. DD-RSH-CAM's share of exact exchange falls from 100% at short range to 7% at long range, which is the inverse of the crystal's electronic permittivity, and is half way between at 0.4 Å.", "As the Fermi level rises through the gap, the defect's charge goes from +1 to 0. (+1/0) is shallow: no deeper state of its electron was found, and a hydrogen-like model with a calculated band mass of 0.2 free-electron masses binds it by under 0.01 eV. No negative state was found to be stable in the gap.", "Counting from the valence-band top, the study from r²SCAN+rVV10's energies, in HSE06's gap of 0.8 eV, has (+1/0) shallow, under 0.01 eV from the conduction-band bottom by a hydrogen-like model.", "At a charge of +1, it has 2 Bi at 2.33 to 2.37 Å, where Se had 2 Bi at 2.76 Å, and lies 0.9 Å off the site.", "In DD-RSH-CAM some of the charge is in a band at a charge of 0, so that state is left out.", "These further numbers aren't settled. A state at a charge of 0 isn't counted, since some of the charge is in a band. If it is counted, then by DD-RSH-CAM's own states, at +1 and 0, (+1/0) lies 0.52 eV inside the conduction band. The energy of so spread an electron depends on the cell. At its one k-point, the perfect crystal's lowest empty level lies 0.82 eV above the conduction-band bottom, and the electron gains up to 0.12 eV by exchange with itself.", "The remaining notes are on the crystal's structure and ground state.", "The crystal lies 62 meV per atom above another structure of this formula, a measured one (COD 9011965) in space group R-3m."]}, "run_times": {"this_property": ["Our DFT code, r²SCAN DFPT permittivity and Born charges with their ground state (10 atoms, 144 k-points, further k-points of its own for the field's response): 2.1 min on 16 vCPUs (AMD EPYC).", "Our DFT code, RPA@r²SCAN dielectric matrix at one q-point with its ground state (10 atoms, 3 k-points, 1,200 empty bands, 150 eV screening cutoff): 23 s on 16 vCPUs (AMD EPYC).", "Our DFT code, DD-RSH-CAM single point (10 atoms, 60 k-points): 2.3 min on 16 vCPUs (AMD EPYC).", "Our DFT code, DD-RSH-CAM's screened stand-in single point with band energies (10 atoms, 60 k-points, bands at 6 k-points): 3.8 min on 16 vCPUs (AMD EPYC).", "Our DFT code, r²SCAN single point, 2 runs (10 atoms): 9 s (40 k-points) and 14 s (144 k-points) on 4 vCPUs (AMD EPYC).", "Our DFT code, r²SCAN single point with band energies (10 atoms, 96 k-points, bands at 140 k-points): 14 s on 16 vCPUs (AMD EPYC).", "Our DFT code, r²SCAN single point with band energies, 5 runs (10 atoms): from 15 s (81 k-points, bands at 4 k-points) to 21 s (96 k-points, bands at 39 k-points) on 4 vCPUs (AMD EPYC), summing to 87 s.", "Our DFT code, HSE06 single point with band energies (10 atoms, 60 k-points, bands at 6 k-points): 3.0 min on 16 vCPUs (AMD EPYC).", "Our DFT code, r²SCAN DFPT Γ-point phonons, permittivity and Born charges with their ground state (10 atoms, 144 k-points, further k-points of its own for the field's response): 2.1 min on 16 vCPUs (AMD EPYC).", "pydefect, finite-size charge corrections, 10 runs: 2 to 4 s each on 4 vCPUs, summing to 26 s.", "Its runs, timed or not, include those on the perfect crystal, and the semilocal search for the defect's structures."]}}